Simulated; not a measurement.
{"formula": "Ag3PtF7", "space_group": "Cm", "property": "lattice thermal conductivity", "of": {"temperature_K": 300}, "method": {"name": "the phonons' Boltzmann equation with three-phonon, four-phonon and isotope scattering, and wave-like tunnelling between branches, on forces from r²SCAN", "program": "The DFT code, phono3py 4.13 and FourPhonon 1.3, with our own scripts for the force constants", "known_error": "In our tests near 300 K, some in PBEsol, crystals that were too anharmonic for this method or had imaginary modes came out at 0.3 to 4 times the measured value."}, "notes": ["The crystal is taken as perfectly ordered, and any mixing of its elements on one kind of site, as in a solid solution, would usually lower the conductivity, and greatly if their masses differ widely.", "An element's sites are numbered in the order in which the structure lists them.", "Wavevectors q are in the reciprocal axes of the conventional cell.", "The values leave out spin–orbit coupling.", "The remaining notes are on the crystal's structure and ground state.", "r²SCAN puts Cu's and Ag's filled d levels too high, so such a compound's gap is typically 1 to 2 eV too narrow, and can close."], "caution": "Some of these results are doubtful; see the notes after them.", "structure": {"cell": {"a": 8.013, "b": 7.73, "c": 5.826, "beta": 118.15}, "sites": [["Ag", "2a", 0, 0, 0], ["Ag", "4b", 0.0078, 0.2309, 0.4014], ["Pt", "2a", 0.5022, 0, 0.9139], ["F", "2a", -0.0004, 0, 0.6179], ["F", "2a", 0.3703, 0, 0.1242], ["F", "2a", 0.6438, 0, 0.7187], ["F", "4b", 0.1605, 0.3144, 0.1427], ["F", "4b", 0.347, 0.1829, 0.6854]], "relaxed_in": "r²SCAN", "starting_structure": "a calculated one from the Alexandria database"}, "values": {"conductivity_W_per_m_K": null}, "ground_state": {"method": "r²SCAN", "program": "dft", "energy_above_hull_meV_per_atom": 22, "magnetic_order": "none"}, "notes_on_the_results": {"notes": ["The conductivity isn't settled, since at 300 K the calculated widths of its phonons are on average 27.5% of their frequencies, counting none as over 100%, and we trust this perturbation theory only up to 8%. Without four-phonon scattering, whose calculated rates are unsure once they are so high, the mean width would be 12.9%. The fitted force constants give no imaginary phonon.", "The solution itself came to 0.51 W/(m K), as a mean over directions. That and the figures below may be far off, and count as no values. In our tests, crystals that were too anharmonic mostly came out at 0.4 to 0.9 times their measured conductivities, but CuI at 4 times. The force constants were fitted to the forces in 142 randomly displaced supercells, with Born charges found by perturbation theory with r²SCAN.", "By direction, the solution came to 0.45 W/(m K) along a, 0.52 along b and 0.54 along c.", "The heat capacity is 2.51 MJ/(m³ K). In displacements as large as classical thermal motion's, the cubic forces are 20% of the harmonic ones. The strongest bonds set that figure, which says little of a loosely held atom. Over all the modes, most of which carry little heat, the phonons' widths are on average 27.5% of their frequencies, and would be 12.9% without four-phonon scattering. Four-phonon collisions make 44% of the scattering of those that carry the heat.", "Half of the heat is carried by phonons below 31 cm⁻¹, and nine tenths below 203, in a spectrum that reaches 586 and whose widest gap runs from 370 to 522. Half is carried by free paths of over 0.69 nm, in modes that hold 1.4% of the heat capacity. Half is carried by phonons that are faster than 1.2 km/s, and half by those that live longer than 0.56 ps. These medians follow whichever modes still carry the heat, so more scattering can raise them.", "By frequency, in steps of 50 cm⁻¹ from zero, the shares of the heat are 63, 22, 4, 1, 4 and 4%, with 2% above 300. By branch, counted from the lowest at each wavevector, the first 6 carry 18, 29, 13, 4, 2 and 3%, and the other 27 together 31%.", "These are the 8 modes with the largest shares of the heat on this mesh of 882 wavevectors, each with its number of equivalent wavevectors, its frequency, speed and lifetime, and their joint share: branch 2 at q = (1/7, 0, −1/9), ×2, 11 cm⁻¹, 2.2 km/s, 5.4 ps, 2.6%; branch 2 at q = (0, 1/7, 1/9), ×4, 14 cm⁻¹, 2.0 km/s, 3.6 ps, 2.4%; branch 1 at q = (1/7, 1/7, 0), ×4, 12 cm⁻¹, 1.8 km/s, 4.1 ps, 2.2%; branch 1 at q = (1/7, 0, 0), ×2, 6 cm⁻¹, 0.98 km/s, 22 ps, 2.0%; branch 2 at q = (1/7, 0, 0), ×2, 8 cm⁻¹, 1.2 km/s, 13 ps, 1.9%; branch 3 at q = (0, 0, 1/9), ×2, 22 cm⁻¹, 3.0 km/s, 1.9 ps, 1.8%; branch 2 at q = (0, 0, 1/9), ×2, 11 cm⁻¹, 1.8 km/s, 5.4 ps, 1.8%; branch 3 at q = (0, 1/7, 0), ×2, 18 cm⁻¹, 2.9 km/s, 2.2 ps, 1.7%. The modes nearest Γ also stand for the longer waves that the mesh misses, so their shares, and those of the lowest frequencies, depend on the mesh. The four-phonon rates are sampled at random, so the lifetime and share of a mode that is scattered mostly that way can be far off.", "It would be 28% higher without four-phonon scattering, the same with one isotope of each element, and the same by relaxation times, which treat every collision as resisting the flow. Tunnelling between modes gives 78% of it, or 0.40 W/(m K), which is left out of the shares of the heat above. Our own correction for the longest sound waves, which phono3py's mesh samples poorly, gives 3% of the conductivity. In grains of 100 nm, whose walls scatter every phonon, it is 0.50 W/(m K), or 98% as much. That includes 0.40 W/(m K) of tunnelling, which was calculated again with the walls' scattering added to the modes' widths. Of the heat in those grains, tunnelling aside, half is carried below 33 cm⁻¹ and nine tenths below 206, and the lowest three branches carry 59%. With tunnelling, the conductivity within such a grain is 0.44 W/(m K) along a, 0.52 along b and 0.54 along c. Tunnelling isn't calculated again for the mean values without four-phonon scattering and with one isotope of each element, but is held at 0.40 W/(m K).", "By the fitted force constants, the lowest optical mode at Γ is 37 cm⁻¹, with 49% of its kinetic energy on Ag (36% on Ag1 and 13% on Ag2) and 47% on F (29% on F5 and 12% on F4); and the lowest mode of the waves that double the cell, at q = (0, 0, 1/2), is 15 cm⁻¹, with 59% of its kinetic energy on F (30% on F5 and 19% on F4) and 41% on Ag (27% on Ag1 and 13% on Ag2). Under 40 cm⁻¹ the fit can be off by tens of cm⁻¹, and can hide a weak instability. A mode can be low because its atoms are heavy, so these shares needn't show which atom is held most loosely.", "At 300 K its phonons are strongly damped. Heat then also shifts their frequencies, which is left out, and can change the value by a third or more.", "In its harmonic spectrum, by frozen waves, a mode at Γ or on the zone's boundary is too soft, beside the calculation's noise, to be sure of its frequency or that it's real.", "The remaining notes are on the crystal's structure and ground state.", "The crystal's relaxation moved far from the starting structure."]}, "run_times": {"this_property": ["Drawing of randomly displaced supercells: 2 s on 4 vCPUs (AMD EPYC).", "r²SCAN single point, 96 runs: from 10 s (55 atoms, 2×2×2 k-mesh) to 25 s (55 atoms, 24 k-points) on 16 vCPUs, summing to 21 min.", "r²SCAN single point, 50 runs: from 15 s (33 atoms, 9 k-points) to 31 s (33 atoms, 18 k-points) on 4 vCPUs (AMD EPYC), summing to 20 min.", "r²SCAN DFPT permittivity and Born charges with their ground state (11 atoms, 100 k-points, further k-points of its own for the field's response): 28 s on 16 vCPUs (AMD EPYC).", "phono3py and FourPhonon, phonon Boltzmann transport with three-phonon scattering and randomly sampled four-phonon processes, after a fit of force constants to given forces (11 atoms, 882 three-phonon q-points): 8.1 min on 16 vCPUs (AMD EPYC).", "Together these used 9.2 vCPU-hours."]}}